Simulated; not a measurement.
{"formula": "La8Co2N", "space_group": "C2/m", "property": "magnetic ground state among collinear orders", "method": {"name": "r²SCAN", "program": "dft", "known_error": "On metals with no moment on V to Ni or in an f shell in our tests, it told rightly whether a magnet has a net moment or is an antiferromagnet in 4 of 7, gave moments to 7 of 18 that have no magnetic order, and made weak magnets' moments several times too large. Its competing phases and elements may have used any of our builds. Put on one zero, their energies agreed within 0.13 meV per atom in nine of ten, but about one magnetic run in fifty ended in another state."}, "notes": ["The moments are spins alone, and a site's is that within a sphere whose radius is about 0.4 of its atom's shortest bond.", "A label such as La2 counts that element's sites, in the structure's order.", "The polarisation is averaged over about 0.1 eV."], "caution": "Some of these results are doubtful; see the notes after them.", "values": {"magnetic_order": "ferromagnetic", "kind_of_order_is_decided_in_this_method": true, "net_moment_μB_per_formula_unit": 1.09, "magnetisation_T": 0.039, "site_moments_μB": {"La2": 0.09, "La3": -0.11, "La4": 0.1}, "spin_polarisation_at_fermi_level_percent": 9, "list_of_orders": [{"order": "parallel spins", "energy_meV_per_magnetic_atom": 0}, {"order": "no moments", "energy_meV_per_magnetic_atom": 12.0}]}, "structure": {"cell": {"a": 19.418, "b": 3.744, "c": 8.945, "beta": 91.98}, "sites": [["La", "4i", 0.1028, 0, 0.544], ["La", "4i", 0.1346, 0, 0.9557], ["La", "4i", 0.2723, 0, 0.6732], ["La", "4i", 0.484, 0, 0.8084], ["Co", "4i", 0.3433, 0, 0.2864], ["N", "2a", 0, 0, 0]], "relaxed_in": "r²SCAN", "starting_structure": "a calculated one from the Alexandria database"}, "ground_state": {"method": "r²SCAN", "program": "dft", "energy_above_hull_meV_per_atom": 78}, "notes_on_the_results": {"notes": ["By their coarse meshes of k-points, the list's energies can be several meV off.", "The pairs that N bridges at over 140° are La–N–La at 5.10 Å (180°) and 5.31 Å (180°), all parallel. DFT often gives a metal weak moments that the real one lacks, so this one's may not be real.", "This is the lowest state found from 11 collinear starts. The list's distances and energies, per magnetic atom, are from rougher runs with fewer k-points, on the structure relaxed from parallel spins. With the two compared states relaxed and with the full k-points, the best other state lies 9.3 meV per magnetic atom higher. The atoms that count as magnetic here are 3/4 of the La."]}}